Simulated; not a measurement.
{"formula": "CuAl", "space_group": "Cm", "property": "electric field gradients and quadrupole couplings", "method": {"name": "r²SCAN", "program": "dft", "known_error": "In our tests on 74 crystals, 83 quadrupole couplings of various elements lay typically 10% from the measured ones, and within 25% four times in five, though small ones can be far off."}, "notes": ["The gradients are for atoms at rest. Vzz is the tensor's principal value of largest size. A coupling is the size of eQVzz/h, for the isotope's tabulated quadrupole moment Q (Stone, IAEA, INDC(NDS)-0833, 2021). A site's number counts its element's sites in the structure's order."], "caution": "Some of these results are doubtful; see the notes after them.", "values": {"sites": {"Cu1": {"Vzz_1e21_V_per_m2": -1.95, "asymmetry": 0.85, "Vzz_axis": "at 59° to its shortest bond (to Al)", "isotope": "63Cu", "quadrupole_coupling_size_MHz": 10.4, "highest_NQR_line_MHz": 5.77}, "Cu2": {"Vzz_1e21_V_per_m2": -0.81, "asymmetry": 0.89, "Vzz_axis": "at 90° to its shortest bond (to Al)", "isotope": "63Cu", "quadrupole_coupling_size_MHz": 4.29, "highest_NQR_line_MHz": 2.41}, "Cu3": {"Vzz_1e21_V_per_m2": 1.4, "asymmetry": 0.13, "Vzz_axis": "towards a neighbouring Al", "isotope": "63Cu", "quadrupole_coupling_size_MHz": 7.43, "highest_NQR_line_MHz": 3.73}, "Al1": {"Vzz_1e21_V_per_m2": 0.85, "asymmetry": 0.89, "isotope": "27Al", "quadrupole_coupling_size_MHz": 3.01, "highest_NQR_line_MHz": 0.811}, "Al2": {"Vzz_1e21_V_per_m2": -0.39, "asymmetry": 0.33, "isotope": "27Al", "quadrupole_coupling_size_MHz": 1.39, "highest_NQR_line_MHz": 0.407}, "Al3": {"Vzz_1e21_V_per_m2": 0.62, "asymmetry": 0.26, "isotope": "27Al", "quadrupole_coupling_size_MHz": 2.18, "highest_NQR_line_MHz": 0.646}}}, "structure": {"cell": {"a": 9.755, "b": 2.768, "c": 6.036, "beta": 104.06}, "sites": [["Cu", "2a", 0, 0, 0], ["Cu", "2a", 0.0487, 0, 0.6019], ["Cu", "2a", 0.3367, 0, 0.6637], ["Al", "2a", 0.3928, 0, 0.2714], ["Al", "2a", 0.6704, 0, 0.3497], ["Al", "2a", 0.7108, 0, 0.9108]], "relaxed_in": "r²SCAN", "starting_structure": "a calculated one from the Alexandria database"}, "ground_state": {"method": "r²SCAN", "program": "dft", "energy_above_hull_meV_per_atom": 102, "magnetic_order": "none"}, "notes_on_the_results": {"notes": ["By Löwdin's projections, Cu1's d orbitals hold 9.73 electrons, and dxy + dx²−y² − (dxz + dyz)/2 − dz² is −0.01, with z along the axis of Vzz; Cu2's d orbitals hold 9.72 electrons, and dxy + dx²−y² − (dxz + dyz)/2 − dz² is −0.01, with z along the axis of Vzz; Cu3's d orbitals hold 9.74 electrons, and dxy + dx²−y² − (dxz + dyz)/2 − dz² is +0.03, with z along the axis of Vzz. These counts move charge from anions to cations, so they compare only between sites with like neighbours, and to about 0.03 electron. A positive imbalance makes Vzz more positive, but uneven p orbitals, which aren't counted, often outweigh it.", "At Al1, Al2 and Al3, a coarser mesh of k-points may change the gradient by up to a quarter, or by 0.04 × 10²¹ V/m² where it is small.", "Where the asymmetry is near 1, Vzz's sign and axis say little.", "The remaining notes are on the crystal's structure and ground state.", "The crystal lies 102 meV per atom above another structure of this formula, a measured one (COD 9017528) in space group C2/m."]}, "run_times": {"this_property": ["r²SCAN single point with electric field gradients, 2 runs (6 atoms): 19 s (2,700 k-points) and 50 s (5,400 k-points) on 16 vCPUs (AMD EPYC).", "r²SCAN single point (6 atoms, 1,152 k-points): 52 s on 4 vCPUs (Intel Xeon).", "Together these used 22 vCPU-minutes."]}}